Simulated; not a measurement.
{"formula": "LaO2", "space_group": "P-1", "property": "lattice thermal conductivity", "of": {"temperature_K": 300}, "method": {"name": "the phonons' Boltzmann equation with three-phonon, four-phonon and isotope scattering but none by spins, and wave-like tunnelling between branches, on forces from r²SCAN", "program": "The DFT code, and phono3py 4.13, with our own scripts for the force constants, the four-phonon rates and the isotopes' scattering", "known_error": "In our test of r²SCAN near 300 K on 44 crystals that are bonded in three dimensions, it lay typically 13% above single crystals' measured values and 50% above polycrystals', and one in ten was off by a factor of 2. None of those was a metal or a magnet, or held hydrogen. Our first tests had four-phonon rates from the quartic constants alone. With this record's method, on r²SCAN's or r²SCAN+rVV10's forces from the DFT code, 68 crystals' conductivities near 300 K lay a median of 12% above their measured values, and missed them by a factor of 1.3 on average. Most of those have no molecular ion."}, "notes": ["The conductivity is a mean over directions, for the perfect lattice as it is at 0 K, whether or not that survives to this temperature.", "The force constants were fitted to the forces in 158 randomly displaced supercells, with Born charges found by perturbation theory with PBEsol, on the crystal as relaxed in that.", "The forces are those of the ferromagnetic state that was calculated, at 0 K. Heat that the spins carry is left out, and so is their scattering of phonons. That scattering would lower the lattice's part, above all where the spins are disordered. In our test at 300 K, MnF₂, MnO and MnTe, and NiO and Fe₂O₃ with a U, came out at 0.7 to 1.4 times their measured conductivities, but Cr₂O₃ at 3.4 times.", "The strongest bonds set the cubic forces' share, which says little of a loosely held atom.", "The carriers' medians are weighted by the heat that each mode carries, and that of the free path needn't be the product of the other two. These medians follow whichever modes still carry the heat, so more scattering can raise them.", "Branches are counted from the lowest at each wavevector.", "The phonons' mesh has 1,215 wavevectors, and a listed mode's share of the heat is that of all its equivalent wavevectors together. The modes nearest Γ also stand for the longer waves that the mesh misses, so their shares, and those of the lowest frequencies, depend on the mesh.", "Tunnelling between branches is in the conductivity, and is left out of the shares of the heat and of the medians.", "An element's sites are numbered in the order in which the structure lists them.", "The heat capacity and the diffusivity too are the vibrations' alone.", "Wavevectors q are in the reciprocal axes of the conventional cell.", "The remaining notes are on the crystal's structure and ground state.", "Where the moments lie on non-metals, the gap in r²SCAN can be far narrower than a hybrid functional's.", "r²SCAN can choose the wrong magnetic order, or give one to a crystal that really has none."], "caution": "The crystal's structure or ground state is in some doubt; see the notes after the results.", "values": {"conductivity_W_per_m_K": 3.5, "conductivity_by_axis_W_per_m_K": {"a": 3.7, "b": 3.2, "c": 3.3}, "principal_conductivities_W_per_m_K": [3.1, 3.5, 3.8], "isotopically_pure_conductivity_W_per_m_K": 3.5, "conductivity_in_100_nm_grains_W_per_m_K": 2.6, "conductivity_by_axis_within_one_100_nm_grain_W_per_m_K": {"a": 3.0, "b": 2.3, "c": 2.4}, "frequency_below_which_heat_is_carried_in_100_nm_grains_cm-1": {"50%": 72, "90%": 194}, "percent_of_heat_by_the_lowest_three_branches_in_100_nm_grains": 60, "lattice_thermal_diffusivity_mm2_per_s": 1.6, "isochoric_heat_capacity_MJ_per_m3_K": 2.14, "heat_carriers": {"median_free_path_nm": 19, "median_speed_km_per_s": 2.5, "median_lifetime_ps": 7.0, "percent_of_heat_capacity_that_carries_half_the_heat": 1.2}, "frequency_below_which_heat_is_carried_cm-1": {"50%": 56, "90%": 149}, "percent_of_heat_by_frequency_cm-1": {"0 to 50": 45, "50 to 100": 30, "100 to 150": 15, "150 to 200": 3, "200 to 250": 1, "250 to 300": 2, "over 300": 4}, "percent_of_heat_by_branch": {"1": 22, "2": 28, "3": 19, "4": 6, "5": 3, "6": 4, "7 to 27": 17}, "modes_that_carry_the_most_heat": [{"branch": 3, "at": "q = (0, 0, 1/9)", "equivalent_wavevectors": 2, "frequency_cm-1": 32, "speed_km_per_s": 5.3, "lifetime_ps": 38, "percent_of_heat": 2.6}, {"branch": 3, "at": "q = (0, 1/9, 0)", "equivalent_wavevectors": 2, "frequency_cm-1": 40, "speed_km_per_s": 5.9, "lifetime_ps": 19, "percent_of_heat": 1.9}, {"branch": 2, "at": "q = (0, 1/9, 1/9)", "equivalent_wavevectors": 2, "frequency_cm-1": 23, "speed_km_per_s": 3.3, "lifetime_ps": 52, "percent_of_heat": 1.5}, {"branch": 1, "at": "q = (1/15, 0, 0)", "equivalent_wavevectors": 2, "frequency_cm-1": 14, "speed_km_per_s": 2.9, "lifetime_ps": 72, "percent_of_heat": 1.5}, {"branch": 1, "at": "q = (0, 0, 1/9)", "equivalent_wavevectors": 2, "frequency_cm-1": 16, "speed_km_per_s": 2.8, "lifetime_ps": 77, "percent_of_heat": 1.5}, {"branch": 3, "at": "q = (0, 1/9, 1/9)", "equivalent_wavevectors": 2, "frequency_cm-1": 39, "speed_km_per_s": 5.4, "lifetime_ps": 17, "percent_of_heat": 1.4}, {"branch": 2, "at": "q = (0, 1/9, 0)", "equivalent_wavevectors": 2, "frequency_cm-1": 19, "speed_km_per_s": 2.8, "lifetime_ps": 56, "percent_of_heat": 1.3}, {"branch": 3, "at": "q = (1/15, 0, 0)", "equivalent_wavevectors": 2, "frequency_cm-1": 30, "speed_km_per_s": 5.2, "lifetime_ps": 18, "percent_of_heat": 1.2}], "heat_capacity_weighted_anharmonic_linewidth_percent_of_frequency": 3.6, "cubic_forces_at_classical_thermal_displacements_percent_of_harmonic": 18, "four_phonon_percent_of_heat_carrying_phonons_scattering": 14, "tunnelling_percent_of_conductivity": 8}, "structure": {"cell": {"a": 3.952, "b": 6.009, "c": 7.028, "alpha": 67.08, "beta": 74.56, "gamma": 88.49}, "sites": [["La", "1a", 0, 0, 0], ["La", "2i", 0.3592, 0.4173, 0.2987], ["O", "2i", 0.1306, 0.96, 0.5447], ["O", "2i", 0.159, 0.3787, 0.6793], ["O", "2i", 0.4868, 0.2302, 0.0439]], "relaxed_in": "r²SCAN", "starting_structure": "a calculated one from the Alexandria database"}, "ground_state": {"method": "r²SCAN", "program": "dft", "energy_above_hull_meV_per_atom": 70, "magnetic_order": "ferromagnetic", "kind_of_order_is_decided_in_this_method": false}, "notes_on_the_results": {"notes": ["The isotopes' scattering is by Tamura's formula, with each atom's density of modes from our own sum over 37,037 wavevectors, in place of phono3py's widths.", "The four-phonon rates are our own sum of the golden rule. Beside the quartic constants, their amplitude has the cubic ones in second order, which cancel much of the quartic term where stiff bonds swing.", "Resonances, which the three-phonon rates already count, are subtracted from the four-phonon ones, and a rate that then falls below zero is set to zero.", "The direction of the lowest principal value lies 26° from b.", "The conductivity would be 18% higher without four-phonon scattering, and unchanged in the relaxation-time approximation.", "Our own correction for the longest sound waves, which phono3py's mesh samples poorly, gives 11% of the conductivity.", "The grains' walls are taken to scatter every phonon. The conductivity in grains includes 0.29 W/(m K) of tunnelling, which was calculated again with the walls' scattering added to the modes' widths. The values by axis within one grain include tunnelling.", "Tunnelling isn't calculated again for the mean values without four-phonon scattering and with one isotope of each element, but is held at 0.29 W/(m K).", "By the fitted force constants, the lowest optical mode at Γ is 70 cm⁻¹, moving the atoms mostly along c, with 60% of its kinetic energy on O (59% on O1) and 40% on La (37% on La1); and the lowest mode of the waves that double the cell, at q = (0, 1/2, 1/2), is 40 cm⁻¹, with 88% of its kinetic energy on La (47% on La2 and 41% on La1) and 12% on O. Under 40 cm⁻¹ the fit can be off by tens of cm⁻¹, and can hide a weak instability. A mode can be low because its atoms are heavy, so these shares needn't show which atom is held most loosely.", "A separate calculation of its harmonic spectrum, by frozen waves, found no imaginary mode at its own wavevectors.", "The remaining notes are on the crystal's structure and ground state.", "The crystal lies 70 meV per atom above another structure of this formula, one built by analogy with a form of NdO₂, in space group C2/m.", "The magnetic order is undecided, since the lowest states are too close to rank with confidence.", "The gap depends on the order: in r²SCAN and on the same k-points, another state, with opposed spins and no net moment, has a gap that is 0.08 eV wider."]}, "run_times": {"this_property": ["Drawing of randomly displaced supercells: 1 s on 4 vCPUs (AMD EPYC).", "r²SCAN single point, 162 runs (spin-polarised): from 10 s (27 atoms, 18 k-points) to 45 s (45 atoms, 32 k-points) on 16 vCPUs, summing to 48 min.", "PBEsol single point (9 atoms, 60 k-points, spin-polarised): 11 s on 4 vCPUs (AMD EPYC).", "PBEsol single point, 2 runs (9 atoms, spin-polarised): 13 s (360 k-points) and 24 s (300 k-points) on 16 vCPUs (AMD EPYC).", "PBEsol relaxation (9 atoms, 128 k-points, spin-polarised, 7 steps): 11 s on 16 vCPUs (AMD EPYC).", "PBEsol single point with band energies, 3 runs (9 atoms, 300 k-points, spin-polarised): from 12 s (bands at 37 k-points) to 19 s (bands at 454 k-points) on 16 vCPUs (AMD EPYC), summing to 44 s.", "PBEsol DFPT permittivity and Born charges with their ground state (9 atoms, 300 k-points, further k-points of its own for the field's response, spin-polarised): 70 s on 16 vCPUs (AMD EPYC).", "phono3py and our own script, phonon Boltzmann transport with three-phonon scattering and randomly sampled four-phonon processes, after a fit of force constants to given forces (9 atoms, 1,215 three-phonon q-points): 18 min on 16 vCPUs (AMD EPYC).", "Together these used 18 vCPU-hours."]}}